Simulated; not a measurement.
{"formula": "Rb2NpO4", "space_group": "I4/mmm", "property": "band gap", "method": {"name": "HSE06, without phonons or spin–orbit coupling", "program": "dft", "known_error": "We have no test on such magnets, and in our tests on four magnetic dioxides of actinides HSE06 missed the measured gap by 0.3 eV on average."}, "notes": ["Whether the gap is direct is judged in the zone of the magnetic cell, which is twice as large as the crystal's primitive cell and folds its bands.", "Spin–orbit coupling, which is left out, splits a partly filled f shell, and may change this gap markedly.", "The remaining notes are on the crystal's structure and ground state.", "A partly filled 5f shell has several states in r²SCAN, and a calculation can end in one that is up to 0.1 eV per atom above the lowest, with another gap and another ranking of the magnetic orders.", "The ground state's moments on neptunium are the spins alone, without the orbital moments that spin–orbit coupling brings. The real moments on neptunium, and their order, may be quite different, or they may vanish.", "r²SCAN puts the filled 5f levels of neptunium too high and the empty ones too low, so the real gap may be much wider than r²SCAN's, as it was by 1.5 to 2 eV in our tests of three dioxides.", "r²SCAN can choose the wrong magnetic order, or give one to a crystal that really has none."], "structure": {"cell": {"a": 4.333, "c": 13.879}, "sites": [["Rb", "4e", 0, 0, 0.3477], ["Np", "2a", 0, 0, 0], ["O", "4c", 0, 0.5, 0], ["O", "4e", 0, 0, 0.1373]], "relaxed_in": "r²SCAN", "starting_structure": "a calculated one from the Materials Project"}, "values": {"band_gap_eV": 3.47, "gap_type": "direct", "least_direct_gap_eV": 3.47, "band_gap_with_spin_orbit_eV": null}, "ground_state": {"method": "r²SCAN", "program": "dft", "energy_above_hull_meV_per_atom": 0, "band_gap_eV": 1.67, "band_gap_with_spin_orbit_eV": 1.13, "magnetic_order": "antiferromagnetic"}, "notes_on_the_results": {"notes": ["HSE06 with spin–orbit coupling isn't set up here for magnets. The change that the coupling makes in r²SCAN would leave a gap of 2.94 eV, but what it does to this partly filled shell there needn't hold in HSE06."]}, "run_times": {"this_property": ["HSE06 single point with band energies, 2 runs (14 atoms, 36 k-points, bands at 3 k-points, spin-polarised): 85 s to 3.5 min each on 16 vCPUs (AMD EPYC).", "PBEsol+U single point, 2 runs (14 atoms, 3×3×3 k-mesh, spin-polarised): 7 to 12 s each on 4 vCPUs.", "PBEsol+U search for the lowest filling of the orbitals (14 atoms, 3×3×3 k-mesh, spin-polarised, light settings): 13 s on 4 vCPUs (Intel Xeon 6975P-C).", "Together these used 81 vCPU-minutes."]}}